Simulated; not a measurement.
{"step": "H in the O vacancy + H on a nearby anion → the vacancy + H₂, in a cell of charge +2", "site": "a vacancy of O", "place": "2.1 Å into the amorphous HfO₂ from interface 1, monolayer MoS₂ under amorphous HfO₂", "stack": "amorphous HfO₂ on monolayer MoS₂", "series": ["the reactions of one O vacancy (at O124, a vacancy of O) in a stack of amorphous HfO₂ on monolayer MoS₂, by the reagent", "the step H in the O vacancy + H on a nearby anion → the vacancy + H₂, in a cell of charge +2, at the O vacancy of amorphous HfO₂ in a stack of amorphous HfO₂ on monolayer MoS₂, by its depth at interface 1, monolayer MoS₂ under amorphous HfO₂"], "model": "The clean cell has 198 atoms and is 12.7 × 11.0 Å in the plane. It repeats 6 Å of monolayer MoS₂ and 13 Å of amorphous HfO₂, with no vacuum. The periodic stack alternates unstrained monolayer MoS₂ with amorphous HfO₂, whose outermost O atoms are 11 Å apart, across van der Waals gaps. One S atom has a weak bond of 2.9 Å to an exposed Hf. The oxide's faces have 2.9 hydroxyl groups per nm². The oxide was melted and quenched alone, between flat walls, on the learned potential NEP89, and then annealed on the learned potential PET-MAD, while a restraint kept the film from polarising along the normal. This one was chosen from 8 that r²SCAN+rVV10 relaxed, by their energies, gaps, built-in fields and odd coordinations. r²SCAN+rVV10 aged it by keeping whichever of 252 local disturbances lowered it without ordering the glass further, and relaxed its atoms and its period. It is one model of many possible local structures.", "method": "Plane-wave PAW DFT in our DFT code, with waves that fade out about a cutoff of 510 eV and end at 561, the one k-point (¼, ¼, ¼) and 0.01 eV of Gaussian smearing. A model of springs sketched routes for this step, with its possible partners and the sides from which they meet. A learned potential followed those, and proposed 4 routes. The meta-GGA r²SCAN took a single point at each one's top, and relaxed the ends of the lowest 2, with all atoms free in a fixed lattice. It ran a climbing-image nudged elastic band of five inner images on 1 of them. The screened hybrid HSE06 then relaxed that route's ends and band again. The values in the double range-separated hybrid HISS are single points on HSE06's structures. In this stack r²SCAN has rVV10 and HSE06 has D3(BJ), and the others have no dispersion. A charge's periodic images are removed by this study's own solution of Komsa and Pasquarello's model for layered dielectrics. A band edge is the bulk's in the same functional, lined up by the potential in its layer. In the model that corrects for periodic images, the sheet has its bulk crystal's permittivities over one layer's spacing, and a further 0.6 Å of vacuum, with smoothed edges, parts it from the insulator on each side. That width was fitted to the far atoms' potentials in 58 charged states of such stacks with glasses, and in five with h-BN. Every functional's start, top and end were solved with a search for lower electronic states. This is one step at one site of one model, and another mechanism can be lower. The energies have no vibrations, tunnelling or temperature.", "known_errors": "Against 10 measured activation energies of H₂'s reaction with dangling bonds and of the H's loss, with zero-point terms, HSE06 was 0.35 eV off on average (16% of their size). That missed our marks, but beat predicting no change between like cases. The others' mean misses were: HISS 0.36 eV (17%), r²SCAN 0.39 eV (18%). At the Si and Ge of a channel, its barriers counted from H₂ in the gas were on average 0.33 eV too low (21%), and its energies to free an H atom 0.48 eV too high (18%). Some of the measured barriers count from H₂ dissolved in the oxide, which could move that first error by 0.1 eV (6%) either way. Those are all in Si, SiGe, SiC or SiO₂, and no other material's, passivant's or step's energy was checked. In 162 cases drawn at random, a wider search from another seed found a top over 0.1 eV lower in r²SCAN for 11, by up to 1.05 eV (65% of its barrier). In 124 cases, VASP's r²SCAN barrier on the same structures differed by 0.01 eV on average (0.9%).", "notes": ["The two paths differ in whether Hf52–O143, Hf58–O159 and Hf63–O168 change, so some of the functionals' spread may come from that."], "conventions": "The reaction energy is the end's less the start's. Each is this route's own local minimum, with the reactants or the products side by side, and their lowest form can lie well under it. Atoms keep their numbers in the clean stack, but for added ones and the site's own H, which follow those, and z runs across the layers. Each near atom is given in one periodic image, so a bond may cross the cell's edge. An IAO charge is an atom's charge in our DFT code's intrinsic atomic orbitals. This thin cell's gap is wider than the bulk's, so it can hold a carrier on atoms that it would leave in a thick layer.", "bonds_in_HSE06": {"broken": ["Hf52–O143", "Hf58–O159", "Hf63–O168", "Hf73–H199", "Hf77–O121", "O183–H200"], "formed": ["H199–H200"]}, "barrier_eV": {"HSE06": 0.67, "HISS": 0.75, "r²SCAN": 0.61}, "reverse_barrier_eV": {"HSE06": 0.29, "HISS": 0.33, "r²SCAN": 0.24}, "reaction_energy_eV": {"HSE06": 0.38, "HISS": 0.42, "r²SCAN": 0.38}, "agreement_of_the_functionals": {"spread_of_the_barrier": "0.14 eV, or 21% of HSE06's barrier", "all_give_the_reaction_energy_one_sign": true}, "paths": {"HSE06": {"distance_along_it_angstrom": [0.0, 0.84, 1.63, 2.37, 3.31, 3.94, 4.92], "uncorrected_energy_eV": [0.0, 0.01, 0.09, 0.68, 0.45, 0.43, 0.4], "lengths_angstrom": {"Hf52–O143": [2.42, 2.69, 2.9, 2.91, 2.87, 2.84, 2.9], "Hf58–O159": [2.51, 2.76, 2.92, 2.93, 2.87, 2.87, 2.9], "Hf63–O168": [2.76, 2.92, 3.06, 3.13, 3.07, 3.07, 3.09], "Hf69–H199": [2.11, 2.11, 2.06, 2.06, 2.19, 2.21, 2.22], "Hf73–H199": [2.08, 2.09, 2.14, 2.61, 2.57, 2.72, 2.81], "Hf77–O121": [2.49, 2.58, 3.07, 3.16, 3.41, 3.42, 3.4], "O183–H200": [0.98, 0.98, 0.98, 1.34, 2.1, 2.45, 2.19], "H199–H200": [1.97, 1.96, 1.72, 0.93, 0.76, 0.76, 0.76]}}, "r²SCAN": {"distance_along_it_angstrom": [0.0, 0.68, 1.38, 1.98, 2.54, 3.24, 3.79], "uncorrected_energy_eV": [0.0, 0.0, 0.12, 0.62, 0.48, 0.4, 0.39], "lengths_angstrom": {"Hf53–H199": [2.62, 2.64, 2.83, 2.78, 2.75, 2.78, 2.79], "Hf69–H199": [2.12, 2.12, 2.04, 2.07, 2.16, 2.22, 2.23], "Hf73–H199": [2.09, 2.09, 2.18, 2.59, 2.56, 2.69, 2.79], "Hf77–O121": [2.48, 2.47, 2.55, 2.58, 2.73, 3.18, 3.31], "O183–H200": [0.98, 0.98, 0.99, 1.37, 1.92, 2.14, 2.21], "H199–H200": [2.01, 1.99, 1.6, 0.92, 0.77, 0.76, 0.76]}}}, "hydrogen's_vibrations_in_r²SCAN": {"moving_atoms_with_all_others_held": ["H199", "H200"], "harmonic_modes_per_cm": {"start": [600, 707, 968, 1130, 1223, 3364], "top": ["264i", 458, 896, 1098, 1445, 2044], "end": [318, 435, 577, 836, 1059, 4097]}, "zero_point_energy_to_add_eV": {"barrier": {"H": -0.127, "D": -0.09}, "reverse_barrier": {"H": -0.086, "D": -0.061}, "reaction_energy": {"H": -0.042, "D": -0.029}}}, "rates": {"about": "Estimates as (kT/h) exp(−barrier/kT), with any zero-point term above, and with no entropy or tunnelling. They are for atoms that already lie as at that end, so the supply of a reactant isn't in them. A barrier under 0.15 eV has none, nor has a path with no top between its ends, or an end that is held or that lies over a dip. The isotope ratio is from the harmonic partition functions of the modes above. An error of 0.1 eV is a factor of 18 at 125 °C, and of 6 at 400 °C.", "forward at 125 °C": {"log10_per_second": {"HSE06": 6.0, "HISS": 5.0, "r²SCAN": 6.8}, "spread_in_decades": 1.8, "rate_over_that_with_D_for_every_moving_H": 3.1}, "forward at 400 °C": {"log10_per_second": {"HSE06": 9.1, "HISS": 8.5, "r²SCAN": 9.5}, "spread_in_decades": 1.0, "rate_over_that_with_D_for_every_moving_H": 2.1}, "reverse at 125 °C": {"log10_per_second": {"HSE06": 10.3, "HISS": 9.8, "r²SCAN": 11.0}, "spread_in_decades": 1.2, "rate_over_that_with_D_for_every_moving_H": 2.9}, "reverse at 400 °C": {"log10_per_second": {"HSE06": 11.6, "HISS": 11.3, "r²SCAN": 12.0}, "spread_in_decades": 0.7, "rate_over_that_with_D_for_every_moving_H": 2.2}}, "electrons_in_HSE06": {"gap of monolayer MoS₂, eV": 2.12, "start": {"iao_charges": {"H199": -0.34, "H200": 0.39, "Hf53": 1.62, "Hf73": 1.44, "Hf69": 1.47, "O183": -0.77}}, "top": {"iao_charges": {"H199": -0.24, "H200": 0.24, "Hf53": 1.6, "Hf73": 1.51, "Hf69": 1.49, "O183": -0.77}}, "end": {"iao_charges": {"H199": 0.05, "H200": 0.06, "Hf53": 1.57, "Hf73": 1.51, "Hf69": 1.49, "O183": -0.77}}}, "ends_in_HSE06": {"start": [{"atom": "H199", "bonds_angstrom": {"Hf73": 2.083, "Hf69": 2.107}, "bond_angles_degrees": [102.3]}, {"atom": "H200", "bonds_angstrom": {"O183": 0.976}}, {"atom": "Hf53", "bonds_angstrom": {"O110": 1.964, "O157": 2.048, "O120": 2.074, "O183": 2.111, "O155": 2.263, "O180": 2.471}}, {"atom": "Hf73", "bonds_angstrom": {"O105": 1.965, "O178": 1.981, "O170": 2.026, "H199": 2.083, "O157": 2.146, "O141": 2.2}}, {"atom": "Hf69", "bonds_angstrom": {"O160": 1.964, "O129": 2.0, "O190": 2.03, "H199": 2.107, "O178": 2.114, "O166": 2.207}}, {"atom": "O183", "bonds_angstrom": {"H200": 0.976, "Hf53": 2.111, "Hf77": 2.218}, "bond_angles_degrees": [100.1, 109.2, 128.7]}], "end": [{"atom": "H199", "bonds_angstrom": {"H200": 0.76, "Hf69": 2.218}, "bond_angles_degrees": [80.7]}, {"atom": "H200", "bonds_angstrom": {"H199": 0.76}}, {"atom": "Hf53", "bonds_angstrom": {"O183": 1.947, "O110": 2.007, "O157": 2.066, "O120": 2.081, "O155": 2.265, "O180": 2.596}}, {"atom": "Hf73", "bonds_angstrom": {"O105": 1.956, "O178": 1.966, "O170": 1.983, "O157": 2.038, "O141": 2.191}}, {"atom": "Hf69", "bonds_angstrom": {"O160": 1.935, "O190": 2.0, "O129": 2.014, "O178": 2.124, "O166": 2.13, "H199": 2.218}}, {"atom": "O183", "bonds_angstrom": {"Hf53": 1.947, "Hf77": 2.011}, "bond_angles_degrees": [138.4]}]}, "near_atoms_in_HSE06_angstrom": {"start": {"H200": [-0.06, 0.44, -0.58], "H199": [0.21, -1.28, 0.35], "O183": [0.53, 1.19, -0.37], "Hf53": [2.18, 0.49, 0.74], "O160": [-2.09, -0.22, -0.79], "Hf69": [-1.81, -1.85, 0.27], "O95": [-1.64, 1.18, 1.46], "O110": [1.17, 0.42, 2.43], "Hf77": [-0.98, 2.72, 0.2], "O157": [2.6, -1.49, 1.02], "O178": [-0.49, -3.42, -0.22], "O129": [-1.59, -2.08, 2.24], "Hf73": [1.16, -3.07, 0.81], "S7": [-0.21, -0.77, -3.42], "Hf75": [-3.51, 0.71, 0.29], "O105": [1.04, -2.6, 2.72], "O120": [2.68, 2.35, 1.5], "O166": [-3.63, -1.05, 1.24], "O168": [-1.12, 3.59, 1.99], "Hf93": [2.23, -1.09, 3.41], "Hf52": [-2.02, 1.91, 3.3], "O155": [4.26, 0.75, -0.11], "O121": [1.24, 3.83, -0.12], "O190": [-2.9, -3.52, -0.09], "H194": [0.75, 4.44, -0.69], "O180": [3.7, 0.44, 2.69], "Hf88": [1.99, 2.05, 3.53], "H191": [4.32, 1.28, -0.92], "O159": [0.02, 2.36, 4.09], "O143": [-4.04, 2.05, 1.97], "O170": [2.76, -4.24, 0.38], "Hf63": [-1.54, -5.0, 0.66], "O141": [0.52, -5.04, 1.56], "Hf60": [4.3, -3.1, 1.28], "Hf58": [-0.19, 4.76, 3.38]}, "top, those over 0.1 Å from the start": {"H200": [0.0, 0.0, 0.0], "H199": [-0.06, -0.9, 0.23], "O183": [0.49, 1.23, -0.17], "Hf53": [2.19, 0.65, 0.75], "O160": [-2.32, -0.14, -0.8], "Hf69": [-1.94, -1.73, 0.26], "O95": [-1.81, 1.11, 1.56], "Hf77": [-1.08, 2.55, 0.27], "O157": [2.43, -1.39, 0.9], "O178": [-0.47, -3.23, -0.18], "O129": [-1.61, -1.96, 2.24], "S7": [-0.31, -0.83, -3.42], "Hf75": [-3.72, 0.75, 0.31], "O120": [2.77, 2.46, 1.56], "O166": [-3.75, -1.04, 1.24], "O168": [-0.97, 3.4, 2.12], "Hf52": [-1.79, 1.88, 3.44], "O121": [1.67, 4.0, -0.32], "O190": [-2.9, -3.46, -0.18], "H194": [0.93, 4.41, -0.77], "Hf88": [2.07, 2.08, 3.59], "O159": [0.14, 2.14, 4.28], "O143": [-4.23, 2.11, 1.86], "Hf63": [-1.51, -4.93, 0.56], "Hf58": [-0.15, 4.88, 3.28]}, "end, those over 0.1 Å from the start": {"H200": [-0.26, -0.51, 0.27], "H199": [-0.26, -0.74, 0.99], "O183": [0.55, 1.47, -0.21], "Hf53": [2.11, 0.72, 0.68], "O160": [-2.31, -0.21, -0.77], "Hf69": [-2.06, -1.81, 0.28], "O95": [-1.83, 1.11, 1.56], "O110": [1.16, 0.53, 2.44], "Hf77": [-1.08, 2.54, 0.27], "O157": [2.27, -1.34, 0.77], "O178": [-0.48, -3.17, -0.14], "O129": [-1.66, -1.97, 2.24], "Hf73": [1.25, -3.1, 0.78], "Hf75": [-3.71, 0.74, 0.32], "O120": [2.77, 2.49, 1.57], "O166": [-3.8, -1.06, 1.25], "O168": [-0.98, 3.41, 2.12], "Hf93": [2.14, -1.02, 3.41], "Hf52": [-1.81, 1.89, 3.44], "O121": [1.83, 4.15, -0.43], "O190": [-2.92, -3.55, -0.23], "H194": [0.98, 4.39, -0.82], "O159": [0.12, 2.16, 4.28], "O143": [-4.24, 2.09, 1.86], "O170": [2.86, -4.21, 0.42], "Hf63": [-1.5, -4.96, 0.56], "Hf58": [-0.15, 4.87, 3.28]}}, "run_times": ["r²SCAN relaxation in our DFT code (198 atoms): 98 s on 16 vCPUs (AMD EPYC).", "r²SCAN single point with a search for lower states in our DFT code, 4 runs (198 to 199 atoms): 454 to 889 s each on 16 vCPUs (AMD EPYC, Intel Xeon).", "sketches of the reaction's routes from a model of springs: 3 s on 2 vCPUs (AMD EPYC).", "searches for saddles and their ends with a learned potential, and not DFT (199 atoms): 34 s on one shared H100.", "r²SCAN single point in our DFT code, 4 runs (199 atoms): 46 to 182 s each on 16 vCPUs (AMD EPYC, Intel Xeon).", "r²SCAN relaxation of a reaction's end in our DFT code, 4 runs (199 atoms): 126 to 307 s each on 16 vCPUs (AMD EPYC, Intel Xeon).", "r²SCAN elastic band in our DFT code (199 atoms): 1,402 s on 16 vCPUs (Intel Xeon).", "HSE06 relaxation in our DFT code (198 atoms): 648 s on 16 vCPUs (AMD EPYC).", "HSE06 single point with a search for lower states in our DFT code (198 atoms): 58 s on one H200.", "HSE06 relaxation of a reaction's end in our DFT code, 2 runs (199 atoms): 640 to 939 s each on 16 vCPUs (AMD EPYC 9755, Intel Xeon).", "HSE06 elastic band in our DFT code (199 atoms): 4,069 s on 32 vCPUs (Intel Xeon).", "HSE06 single point with a search for lower states in our DFT code, 3 runs (199 atoms): 1,150 to 2,467 s each on 32 vCPUs (AMD EPYC, Intel Xeon).", "HISS single point with a search for lower states in our DFT code, 3 runs (199 atoms): 1,584 to 2,830 s each on 32 vCPUs (AMD EPYC, Intel Xeon).", "HISS single point with a search for lower states in our DFT code (198 atoms): 92 s on one H100.", "r²SCAN displacements of hydrogen in our DFT code, 3 runs (199 atoms): 373 to 658 s each on 16 vCPUs (AMD EPYC, Intel Xeon 6975P-C)."]}